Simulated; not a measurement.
{"formula": "Sc2Ni4P3", "space_group": "P-62m", "property": "Bader charges", "method": {"name": "r²SCAN, with Bader's analysis of the density", "program": "our DFT code", "known_error": "In our tests on over 100 crystals, our DFT code's and VASP's mean charges of an element differed by 0.01 e in the median, and by about 0.3 e at most, in perchlorates, where our DFT code's match a calculation with all the electrons."}, "notes": ["Sites are numbered by element in the order of the structure's list, and are given only where an element's atoms differ by 0.05 e or more.", "A Bader charge is not an oxidation state: in a salt it's usually smaller, and in an alloy it also counts how the atoms share the space.", "Our own script averages the atoms' charges, and gives any maximum of the density on a bond between two like atoms of a non-metal or metalloid to those atoms.", "Electrons between the atoms, as in an electride, count as an atom's unless the density has a maximum there."], "structure": {"cell": {"a": 12.1, "c": 3.678}, "sites": [["Sc", "2c", "1/3", "2/3", 0], ["Sc", "3f", 0.4401, 0, 0], ["Sc", "3g", 0.8198, 0, 0.5], ["Ni", "1a", 0, 0, 0], ["Ni", "3g", 0.2755, 0, 0.5], ["Ni", "6j", 0.1839, 0.3754, 0], ["Ni", "6k", 0.1243, 0.6408, 0.5], ["P", "3f", 0.1756, 0, 0], ["P", "3f", 0.6509, 0, 0], ["P", "6k", 0.1729, 0.4803, 0.5]], "relaxed_in": "r²SCAN", "starting_structure": "a calculated one from the Materials Cloud three-dimensional crystals database, as copied in the data set Massive Atomic Diversity"}, "values": {"mean_charges_e": {"Sc": 1.62, "Ni": -0.09, "P": -0.95}, "charges_of_unlike_sites_e": {"Sc1": 1.65, "Sc2": 1.57, "Sc3": 1.65, "Ni1": -0.54, "Ni2": -0.1, "Ni3": -0.04, "Ni4": -0.07, "P1": -0.85, "P2": -0.95, "P3": -1.01}, "mean_basin_volumes_Å3": {"Sc": 10.1, "Ni": 11.8, "P": 16.4}}, "ground_state": {"method": "r²SCAN", "program": "our DFT code", "energy_above_hull_meV_per_atom": 0, "magnetic_order": "none"}, "run_times": {"this_property": ["Our DFT code, r²SCAN single point with Bader charges (36 atoms, 224 k-points): 1.7 min on 16 vCPUs (AMD EPYC)."]}}